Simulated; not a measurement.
{"formula": "CeSi2", "space_group": "I4_1/amd", "property": "a calculation that gave no result", "of": {"calculation": "magnetocrystalline anisotropy", "settings": {"functional": "r2SCAN", "self-consistent": false}}, "method": {"name": "magnetocrystalline anisotropy, for the crystal as relaxed in r²SCAN", "program": "dft"}, "notes": ["The remaining notes are on the crystal's structure and ground state.", "r²SCAN leaves the 4f electron of trivalent Ce at the Fermi level, which can make an insulator a metal. A partly filled 4f shell has several states in r²SCAN, and a calculation can end in one that is up to 0.1 eV per atom above the lowest.", "r²SCAN can give a metal moments that are too large, or that the real one lacks, and can choose the wrong order."], "caution": "The crystal's structure or ground state is in some doubt; see the notes after the results.", "structure": {"origin_choice": 2, "cell": {"a": 4.159, "c": 14.102}, "sites": [["Ce", "4a", 0, 0.75, 0.125], ["Si", "8e", 0, 0.25, 0.2913]], "relaxed_in": "r²SCAN", "starting_structure": "a calculated one from the Materials Project"}, "ground_state": {"method": "r²SCAN", "program": "dft", "energy_above_hull_meV_per_atom": 0, "magnetic_order": "ferromagnetic", "kind_of_order_is_decided_in_this_method": false}, "notes_on_the_results": {"notes": ["The anisotropy is not settled, since the spins' response to spin–orbit coupling could not be solved.", "The remaining notes are on the crystal's structure and ground state.", "The magnetic order is undecided, since the lowest states are too close to rank with confidence."]}, "run_times": {"this_calculation": ["r²SCAN single point with force-theorem magnetic anisotropy, stopped by an error (6 atoms, 486 k-points, spin-polarised): 23 s on 16 vCPUs (AMD EPYC)."]}}